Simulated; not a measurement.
{"material": "amorphous Ge₂₄Te₄₄Se₃₂", "nominal_atomic_percent": {"Ge": 24.0, "Se": 32.0, "Te": 44.0}, "how_its_cells_were_made": "A learned potential (a NEP) cooled 6 melts of about 100 atoms (starting temperature 1200 K) at 0.7 K/ps, under 0.3 GPa, and another, PET-MAD, annealed them. VASP, in r²SCAN+rVV10 without spin, then relaxed each glass's atoms and volume at 0 K. The melts were cooled under a load, which was chosen to bring six trial glasses near their measured densities. So fast a quench leaves more disorder than a real glass has, and the composition may really crystallise or unmix.", "cell": "Number 2 of 6. One cell's values scatter about the glass's.", "atoms_in_the_cell": {"Ge": 24, "Se": 32, "Te": 44}, "structure": {"method": "A learned potential's quench, last relaxed in r²SCAN+rVV10 by our DFT code.", "cubic_cell_side_angstrom": 14.895, "positions_angstrom": {"Ge": [[4.2, 14.53, 8.6], [0.15, 10.3, 9.71], [9.56, 3.05, 2.36], [1.45, 7.09, 8.85], [12.12, 4.99, 0.09], [6.57, 14.31, 10.87], [7.8, 0.53, 6.69], [3.81, 5.07, 10.79], [9.61, 9.5, 2.66], [7.71, 2.37, 13.32], [4.8, 5.83, 13.65], [4.98, 11.67, 0.82], [3.41, 4.91, 1.81], [7.62, 10.6, 14.69], [9.65, 8.8, 9.0], [10.16, 14.72, 11.79], [10.19, 8.95, 12.01], [8.38, 8.37, 6.28], [1.6, 11.08, 1.96], [2.22, 10.55, 4.94], [10.96, 3.62, 12.03], [9.11, 3.26, 6.11], [11.58, 1.03, 14.74], [13.77, 8.0, 12.68]], "Se": [[8.74, 4.91, 7.77], [10.51, 4.14, 4.44], [8.01, 9.1, 12.9], [2.74, 12.15, 0.15], [3.15, 6.7, 0.26], [1.5, 5.26, 10.49], [10.11, 5.04, 13.74], [11.75, 8.69, 13.78], [5.79, 9.44, 0.78], [10.66, 8.19, 6.94], [7.05, 2.36, 5.31], [7.93, 9.82, 4.42], [12.54, 1.96, 12.76], [4.91, 12.77, 10.06], [7.49, 9.4, 8.24], [12.0, 2.9, 1.4], [9.31, 0.37, 14.18], [9.69, 7.07, 10.64], [1.21, 12.45, 3.89], [5.87, 0.78, 12.64], [0.4, 12.34, 10.97], [7.27, 6.16, 6.27], [5.49, 12.48, 3.01], [9.0, 7.59, 1.35], [6.72, 5.47, 0.02], [2.91, 9.37, 2.96], [8.48, 13.03, 11.04], [4.12, 3.74, 12.73], [10.66, 10.53, 10.29], [6.46, 12.61, 14.1], [9.38, 11.36, 1.19], [9.99, 1.3, 7.2]], "Te": [[9.9, 0.45, 3.02], [13.16, 13.63, 10.76], [4.11, 11.16, 6.64], [0.05, 4.29, 4.53], [0.95, 1.18, 13.12], [2.44, 9.31, 10.21], [13.5, 8.18, 10.1], [2.71, 2.59, 7.09], [4.0, 13.9, 6.08], [7.71, 12.93, 6.07], [6.36, 1.2, 8.85], [14.32, 0.33, 2.71], [5.59, 3.53, 1.33], [4.87, 4.46, 8.45], [6.06, 14.82, 2.28], [12.92, 4.73, 10.65], [0.31, 1.07, 6.3], [10.27, 12.38, 6.9], [13.98, 1.84, 8.62], [14.31, 10.21, 0.89], [5.68, 7.49, 3.92], [8.84, 2.78, 10.85], [11.71, 12.61, 12.88], [3.94, 6.92, 7.71], [12.23, 3.85, 7.78], [14.82, 6.5, 2.82], [14.17, 5.35, 13.28], [14.21, 11.18, 7.39], [2.69, 14.35, 12.08], [3.58, 5.67, 4.31], [3.99, 1.38, 3.33], [0.87, 9.46, 13.46], [12.19, 0.6, 4.55], [12.15, 6.67, 2.11], [11.95, 9.58, 3.75], [2.33, 1.02, 0.88], [2.46, 1.24, 9.64], [1.19, 3.47, 1.51], [8.21, 6.26, 3.46], [0.24, 9.1, 5.9], [5.12, 7.21, 11.5], [11.77, 12.35, 4.59], [14.14, 5.67, 6.88], [13.03, 13.85, 0.61]]}}, "density": {"method": "The volume that VASP's r²SCAN+rVV10 gave after the learned potential's quench.", "known_error": "It was about 4% under the measured density in 32 chalcogenide glasses and films.", "g_per_cm3": 4.97}, "thermal_conductivity": {"method": "Calculated by the harmonic theory of Allen and Feldman, in r²SCAN+rVV10 without spin, by our plane-wave PAW DFT code. That relaxed the cell's atoms again at its volume, to 0.003 eV/Å, and found its force constants by perturbation theory, at 300 eV and Γ. They were interpolated to 4×4×4 wavevectors. The long-ranged forces of the Born charges are left out in this cell, where the filled and empty levels at that k-point, which may be a defect's, lie within 0.5 eV, and the levels there are smeared by 0.05 eV. A mode's diffusivity sums its couplings to the others by the heat flux, and we gave that sum's delta function a Gaussian's standard deviation of 0.32 meV, which is four spacings of the lower half of the modes. The modes have Bose–Einstein statistics, and the structure is frozen at every temperature. Anharmonicity, the long free paths of sound waves, any electrons' heat and a film's interfaces are left out.", "known_error": "It usually reads low, and it failed its check on changes. For about 35 chalcogenide glasses and films at room temperature, it gave a median of about 0.75 of the measured value, and 0.6 to 1.15 for eight in ten. Most bulk selenides read about 0.7, as did Ge₂Sb₂Te₅, the best-measured film, while one laboratory's films and two Te-rich glasses mostly read high. It followed the changes among bulk Ge–Ga–Se glasses, but among like tellurides it did worse than assuming none. Other temperatures are unchecked, and many such glasses soften or crystallise below 600 K.", "at_300_k_w_per_m_k": 0.126, "along_x_y_and_z_at_300_k_w_per_m_k": [0.112, 0.119, 0.146], "by_temperature_w_per_m_k": {"100 K": 0.118, "150 K": 0.122, "200 K": 0.124, "250 K": 0.125, "300 K": 0.126, "400 K": 0.126, "500 K": 0.126, "600 K": 0.127}}, "run_times": ["r²SCAN+rVV10 relaxation, perturbation theory and Allen–Feldman sums in our DFT code (100 atoms): 2,753 s on 16 vCPUs (AMD EPYC)."]}